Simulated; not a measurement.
{"defect": "Sn in place of In", "place": "4.3 Å into the amorphous In₃GaZn₂O₈ from interface 1, amorphous In₃GaZn₂O₈ under amorphous Al₂O₃", "stack": "amorphous Al₂O₃ on amorphous In₃GaZn₂O₈", "series": ["Sn on the In site of amorphous In₃GaZn₂O₈ in a stack of amorphous Al₂O₃ on amorphous In₃GaZn₂O₈, by its depth at interface 1, amorphous In₃GaZn₂O₈ under amorphous Al₂O₃"], "model": "The clean cell has 270 atoms and is 11.0 × 11.0 Å in the plane. It repeats 15 Å of amorphous In₃GaZn₂O₈ and 12 Å of amorphous Al₂O₃, with no vacuum. The periodic stack has 15 Å of amorphous In₃GaZn₂O₈ and 12 Å of amorphous Al₂O₃, with two abrupt interfaces and no hydrogen. Both glasses were melted and quenched together, with walls to keep their cations from mixing, on the learned potential NEP89, and then annealed on the learned potential PET-MAD, while a restraint kept the layers from polarising along the normal. This one was chosen from 8 that r²SCAN relaxed, by their energies, gaps, built-in fields and odd coordinations. It was quenched as InGaZnO₄, and In then replaced half of the Ga, evenly in depth and on the sites with more neighbours. r²SCAN aged it by keeping whichever of 882 local disturbances lowered it, and relaxed its atoms and its period at a fixed area. The glass rearranged on that replacement, with atoms moving by up to 2.1 Å, so a site may have other neighbours than in the InGaZnO₄ stack. It is one model of many possible local structures.", "method": "Plane-wave PAW DFT in our DFT code, with waves that fade out about a cutoff of 510 eV and end at 561, the one k-point (¼, ¼, ¼) and 0.01 eV of Gaussian smearing. The meta-GGA r²SCAN and the screened hybrid HSE06 each relaxed all the atoms, at a fixed lattice. The learned potential PET-MAD, which knows no charge, relaxed 42 starts near this site and proposed 11 forms. Rough neutral single points, and then the relaxed states' orbitals, suggested which charges could be stable with the Fermi level between about -0.1 and 2.5 eV on HSE06's scale below. No charge past ±4 was tried, nor past ±2 in a cell that differs from the clean one only by an O atom or an added H. r²SCAN relaxed the likeliest forms, and some that were built by rule, with the charge +1, 0 or −1. In each charge that it held, it also relaxed any new form among the lowest two that another learned potential found from those forms and 32 or more distortions. That search had two rounds, whose starts and forms are counted together, repeats included. The second had more and other distortions, and handed up to twice as many forms to r²SCAN. HSE06 relaxed the lowest of them and further starts, with the charge +1, 0 or −1. Each charge's lowest state was then solved again, in every functional, with a free spin and a search for lower electronic states. A charge counts only if it stays at the defect. Its periodic images are removed by this study's own solution of Komsa and Pasquarello's model, with a Gaussian charge and a fitted dipole between layers of calculated permittivity, lined up at the far atoms. As a check, HSE06 relaxed each state again in a cell of twice the area, without that search. A layer's band edges are calculated apart, in the same functional on a k-mesh, and lined up by the potential at its inner atoms. They are the bulk material's, and lack a thin layer's confinement, though a monolayer's are those of the lone sheet. A crystal's have r²SCAN's shift from spin–orbit coupling, which nothing else has, and a glass's lie in the tails of its bands. No energy has vibrations or temperature.", "known_errors": "Against 10 measured levels of dangling bonds at Si and SiC under SiO₂, HSE06 was 0.58 eV off on average (28% of the gap). That failed our check, as it did no better between like cases than predicting no change. On Si its +1/0 levels were on average 0.31 eV too low (28%), and its 0/−1 levels 0.13 eV too high (12%). On SiC those of a C adatom over a second-layer C, which may not be the measured centre, were 2.01 eV too high (62%). Against 46 measured levels of main-group defects in bulk crystals, placed in the middle of such stacks' channels, HSE06 gave a value for 43, and was 0.13 eV off on average (7% of the gap). That missed our marks, but beat predicting no change between like cases. Against 24 measured levels of transition metals placed likewise, HSE06 was 0.18 eV off on average (13% of the gap). That passed our check. Against 9 measured levels in insulators, which are less surely assigned, HSE06 gave a value for 7, and was 0.54 eV off on average (8% of the insulator's calculated gap), mostly too low. That missed our marks, but beat predicting no change between like cases. Against 36 measured valence offsets at insulators, HSE06 was 0.73 eV off on average (36% of their size), mostly too low. That missed our marks, but beat predicting no change between like cases. HSE06's isotropic hyperfine couplings were a median of 22% from 9 measured ones. That missed our marks, but beat predicting no change between like cases. A 4×4 k-mesh moved r²SCAN's formation energies of seven defects by up to 0.03 eV (about 1%) in a stack on Si that is 12 Å wide, and a Si vacancy's by 0.18 eV (about 5%) in one of 11 Å. The search for forms had one round unless the method says two, and it can miss a lower one, above all in a glass. After one round, a harder search put some charge over 0.1 eV lower in r²SCAN in 18 of 70 random defects, by 0.55 eV on average (19% of those formation energies) and up to 1.3. After two, a third round did so in 8 of 50 others, by 0.47 eV on average (23% of those formation energies) and up to 1.0. A state with fewer than two unpaired electrons had our DFT code's light search for lower electronic states, and its standard one lowered none of 180 such states. In 139 defects, VASP's r²SCAN levels on the same structures differed by 0.02 eV on average (0.8% of the first layer's HSE06 gap).", "notes": ["In HSE06's charge −1 the stack has rebonded well beyond the defect, and an atom over 5 Å away has moved by over 1 Å. Its energy and levels include that rearrangement.", "A cell of twice the area moves HSE06's energy of charge −1 by +0.29 eV, so the values aren't converged to better than that.", "A level within about 1 eV of an edge of amorphous In₃GaZn₂O₈ may be that of a carrier which the glass traps by itself, beside the defect.", "In HSE06 the valence band of amorphous Al₂O₃ reaches into the gap of amorphous In₃GaZn₂O₈, to 0.14 eV, so a level or a Fermi level under that lies in that band.", "At a level outside the gap of amorphous In₃GaZn₂O₈, one of the two charges would in time give its carrier to those bands. It stays at the defect here, since this thin cell's gap is wider or its own atoms hold it."], "conventions": "Edges, levels and orbitals count from each functional's own valence edge of amorphous In₃GaZn₂O₈, where that layer comes nearest to the defect. A formation energy has the Fermi level there, and exchanges atoms with grey Sn and tetragonal In. A solid element has its r²SCAN structure, a dense k-mesh, and no spin unless it's Cr, Mn, Fe, Co or Ni. A hybrid's energy for a metal is a doubtful zero, as the program often warned there of an unstable state, and its search lowered Co and Ni by 0.1 to 0.3 eV an atom. Atoms keep their numbers in the clean stack. The near atoms' places count from the defect's centre, with z across the layers. Each is at its periodic image nearest that, so a bond may cross the cell's edge. An IAO charge is an atom's charge in our DFT code's intrinsic atomic orbitals. A distortion includes any shift of whole layers against each other, which so small a cell can exaggerate.", "the_site_in_the_clean_stack_in_HSE06": {"atoms": [{"atom": "In39", "bonds_angstrom": ["O 2.026", "O 2.059", "O 2.132", "O 2.169"], "bond_angles_degrees": [81.5, 91.4, 100.8, 106.1, 119.9, 145.2], "iao_charge": 1.26}]}, "band_edges_eV": {"HSE06": {"amorphous In₃GaZn₂O₈": {"valence": 0.0, "conduction": 2.26}, "amorphous Al₂O₃": {"valence": 0.14, "conduction": 5.58}}, "HISS": {"amorphous In₃GaZn₂O₈": {"valence": 0.0, "conduction": 3.19}, "amorphous Al₂O₃": {"valence": 0.05, "conduction": 6.56}}, "TASK": {"amorphous In₃GaZn₂O₈": {"valence": 0.0, "conduction": 2.07}, "amorphous Al₂O₃": {"valence": 0.03, "conduction": 6.15}}, "r²SCAN": {"amorphous In₃GaZn₂O₈": {"valence": 0.0, "conduction": 1.18}, "amorphous Al₂O₃": {"valence": 0.14, "conduction": 4.51}}}, "lowest held charges as the Fermi level rises through the gap of amorphous In₃GaZn₂O₈": {"HSE06": ["+1", "−1"], "HISS": ["+1", "−1"], "TASK": ["+1", "−1"], "r²SCAN": ["+1"]}, "charge_transition_levels": [{"charges": "+1/0", "eV": {"HSE06": 2.34, "HISS": 3.08, "TASK": 1.42, "r²SCAN": 1.37}, "against amorphous In₃GaZn₂O₈": {"over the conduction edge": ["HSE06", "r²SCAN"], "in the gap": ["HISS", "TASK"]}, "in_HSE06": {"both_charges_can_be_the_lowest": false, "mass_weighted_distortion_angstrom_root_u": 11.6, "note": "The two charges differ in their bonds, so the distortion and any relaxation energy include that rebonding, which may have a barrier.", "from the edges of amorphous In₃GaZn₂O₈, eV": {"over_valence": 2.34, "under_conduction": -0.07}, "from the edges of amorphous Al₂O₃, eV": {"over_valence": 2.19, "under_conduction": 3.24}, "at the fixed atoms of charge 0": {"vertical_level_eV": 0.69, "relaxation_energy_eV": 1.65}, "eV in a cell of twice the area": 2.43}}, {"charges": "+1/−1", "eV": {"HSE06": 2.13, "HISS": 2.75, "TASK": 1.35, "r²SCAN": 1.23}, "against amorphous In₃GaZn₂O₈": {"in the gap": ["HSE06", "HISS", "TASK"], "over the conduction edge": ["r²SCAN"]}, "in_HSE06": {"both_charges_can_be_the_lowest": true, "mass_weighted_distortion_angstrom_root_u": 18.3, "note": "The two charges differ in their bonds, so the distortion and any relaxation energy include that rebonding, which may have a barrier.", "from the edges of amorphous In₃GaZn₂O₈, eV": {"over_valence": 2.13, "under_conduction": 0.13}, "from the edges of amorphous Al₂O₃, eV": {"over_valence": 1.99, "under_conduction": 3.45}, "eV in a cell of twice the area": 2.28}}, {"charges": "0/−1", "eV": {"HSE06": 1.92, "HISS": 2.41, "TASK": 1.28, "r²SCAN": 1.09}, "against amorphous In₃GaZn₂O₈": {"in the gap": ["HSE06", "HISS", "TASK", "r²SCAN"]}, "in_HSE06": {"both_charges_can_be_the_lowest": false, "mass_weighted_distortion_angstrom_root_u": 10.0, "note": "The two charges differ in their bonds, so the distortion and any relaxation energy include that rebonding, which may have a barrier.", "from the edges of amorphous In₃GaZn₂O₈, eV": {"over_valence": 1.92, "under_conduction": 0.34}, "from the edges of amorphous Al₂O₃, eV": {"over_valence": 1.78, "under_conduction": 3.66}, "at the fixed atoms of charge 0": {"vertical_level_eV": 2.78, "relaxation_energy_eV": 0.86}, "at the fixed atoms of charge −1": {"vertical_level_eV": 0.72, "relaxation_energy_eV": 1.2}, "eV in a cell of twice the area": 2.12}}], "U = E(q+1) + E(q−1) − 2E(q), in eV, by q": {"0": {"HSE06": -0.42, "HISS": -0.67, "TASK": -0.14, "r²SCAN": -0.27}}, "charge_states": [{"charge": "+1", "formation_energy_eV": {"HSE06": -1.66, "HISS": -2.09, "r²SCAN": -0.69}, "in_HSE06": {"net_spin_moment_mu_B": 0, "atoms": [{"atom": "Sn271", "bonds_angstrom": {"O218": 1.937, "O261": 1.985, "O70": 2.049, "O102": 2.079, "O72": 2.225}, "iao_charge": 1.77}, {"atom": "In21", "bonds_angstrom": {"O110": 2.062, "O203": 2.133, "O265": 2.18, "O67": 2.183, "O237": 2.199}, "iao_charge": 1.21, "iao_charge_in_the_clean_stack": 1.2}, {"atom": "O72", "bonds_angstrom": {"Ga1": 1.9, "Ga2": 1.906, "Sn271": 2.225}, "bond_angles_degrees": [96.1, 112.3, 116.4], "iao_charge": -0.79, "iao_charge_in_the_clean_stack": -0.79}, {"atom": "Zn43", "bonds_angstrom": {"O193": 1.9, "O245": 1.962, "O70": 2.079, "O104": 2.241}, "bond_angles_degrees": [82.8, 91.5, 93.0, 104.4, 108.8, 157.8], "iao_charge": 1.52, "iao_charge_in_the_clean_stack": 1.53}, {"atom": "O85", "bonds_angstrom": {"Ga18": 1.867, "In6": 2.061, "In13": 2.162}, "bond_angles_degrees": [94.3, 99.4, 115.8], "iao_charge": -0.85, "iao_charge_in_the_clean_stack": -0.89}], "new_bonds_angstrom": {"Zn43–O104": 2.24, "O70–Sn271": 2.05, "O72–Sn271": 2.23, "O102–Sn271": 2.08, "O218–Sn271": 1.94, "O261–Sn271": 1.99}, "broken_bonds_angstrom": {"In21–O72": 2.8, "Zn43–O85": 2.48}, "largest_move_of_a_host_atom_angstrom": {"within 5 Å": 0.36, "beyond": 0.09}, "included_correction_for_periodic_images_eV": 0.06, "near_atoms_angstrom": {"Sn271": [0.28, -0.11, -0.26], "O70": [-0.98, 1.28, 0.57], "O102": [0.64, -1.58, 1.17], "O261": [-0.69, 0.34, -1.93], "O218": [1.85, 1.01, -0.12], "O72": [1.07, -1.85, -1.4], "O104": [-3.02, -0.98, -0.2], "In31": [0.04, 2.76, 1.61], "Ga2": [0.99, -3.09, 0.04], "Zn43": [-3.05, 1.14, 0.51], "O117": [0.94, 1.23, 2.96], "In36": [-1.34, 2.66, -1.54], "Zn53": [3.55, 0.25, 0.34], "In29": [-2.65, -0.43, -2.4], "O206": [0.29, 3.62, -0.61], "O242": [1.48, 1.86, -2.85], "O245": [-3.08, 1.53, -1.41], "O110": [-1.9, -2.42, -2.37], "Ga1": [2.83, -1.66, -2.1], "O193": [-3.71, 1.03, 2.3], "In21": [-0.32, -2.8, -3.63], "O203": [-0.32, -0.99, -4.76], "O237": [0.22, -4.73, -2.72], "O85": [-4.55, 3.12, 0.31], "O265": [1.68, -3.06, -4.47], "Ga18": [4.87, 2.73, 1.23], "In13": [-5.07, 2.35, -1.64], "In6": [-4.34, 5.06, -0.33], "O67": [-0.59, -4.05, -5.41]}}, "change of HSE06's formation energy in a cell of twice the area, eV": -0.01, "higher_forms_without_the_electronic_search": {"HSE06": [{"eV_higher": 0.11, "net_spin_moment_mu_B": 0, "new_bonds_angstrom": {"O70–Sn271": 2.07, "O102–Sn271": 2.13, "O104–Sn271": 2.03, "O218–Sn271": 2.01, "O261–Sn271": 2.03}, "broken_bonds_angstrom": {"In10–O104": 3.32}}], "r²SCAN": [{"eV_higher": 0.07, "net_spin_moment_mu_B": 0, "new_bonds_angstrom": {"O70–Sn271": 2.09, "O102–Sn271": 2.13, "O104–Sn271": 2.05, "O218–Sn271": 2.02, "O261–Sn271": 2.04}, "broken_bonds_angstrom": {"In10–O104": 3.3}}, {"eV_higher": 0.14, "net_spin_moment_mu_B": 0, "new_bonds_angstrom": {"O70–Sn271": 2.08, "O72–Sn271": 2.29, "O102–Sn271": 2.1, "O105–Al153": 2.05, "Al170–O222": 2.21, "O218–Sn271": 1.95, "O261–Sn271": 1.99}, "broken_bonds_angstrom": {"In40–O105": 3.06, "O97–Al187": 2.53, "Al165–O222": 2.77}}, {"eV_higher": 0.2, "net_spin_moment_mu_B": 0, "new_bonds_angstrom": {"Ga2–O237": 2.07, "O70–Sn271": 2.09, "O72–Sn271": 2.2, "O102–Sn271": 2.04, "Al170–O222": 2.25, "O218–Sn271": 1.96, "O261–Sn271": 2.01}, "broken_bonds_angstrom": {"In33–O237": 3.14, "O97–Al187": 2.53, "Al165–O222": 2.77}}, {"eV_higher": 0.38, "net_spin_moment_mu_B": 0, "new_bonds_angstrom": {"In29–O242": 2.3, "In36–O242": 2.39, "In37–O64": 2.28, "In38–O138": 2.39, "In38–O261": 2.08, "Zn43–O104": 2.17, "Zn53–O102": 2.12, "Zn57–O100": 2.15, "O70–Sn271": 2.19, "O72–Sn271": 2.27, "Al170–O222": 2.21, "O218–Sn271": 1.96, "O242–Sn271": 2.0, "O261–Sn271": 1.91}, "broken_bonds_angstrom": {"In13–O140": 2.64, "In29–O261": 3.89, "In30–O242": 3.93, "In31–O206": 2.94, "In36–O261": 4.76, "In37–O261": 5.46, "In38–O132": 3.1, "Zn45–O100": 2.31, "Zn53–O129": 2.57, "Zn57–O242": 4.06, "O97–Al187": 2.43, "Al165–O222": 2.72}}]}}, {"charge": "0", "formation_energy_eV": {"HSE06": 0.67, "HISS": 0.99, "r²SCAN": 0.67}, "in_HSE06": {"net_spin_moment_mu_B": 1, "atoms": [{"atom": "Sn271", "bonds_angstrom": {"O218": 1.985, "O261": 2.058, "O70": 2.099, "O102": 2.35}, "bond_angles_degrees": [83.6, 91.6, 92.2, 97.7, 131.1, 143.8], "iao_charge": 1.4}, {"atom": "In40", "bonds_angstrom": {"O130": 2.084, "O78": 2.1, "O246": 2.132, "O90": 2.145, "O103": 2.158}, "iao_charge": 1.26, "iao_charge_in_the_clean_stack": 1.28}, {"atom": "O105", "bonds_angstrom": {"Al149": 1.739, "Al169": 1.743, "Al153": 2.001}, "bond_angles_degrees": [92.5, 120.0, 122.3], "iao_charge": -0.91, "iao_charge_in_the_clean_stack": -0.91}], "new_bonds_angstrom": {"O70–Sn271": 2.1, "O102–Sn271": 2.35, "O105–Al153": 2.0, "O218–Sn271": 1.98, "O261–Sn271": 2.06}, "broken_bonds_angstrom": {"In40–O105": 3.17}, "largest_move_of_a_host_atom_angstrom": {"within 5 Å": 0.35, "beyond": 0.94}, "hirshfeld_spins": {"Sn271": 0.42, "O102": 0.15, "O261": 0.08, "O70": 0.07}, "hyperfine_couplings_MHz": [{"atom": "Sn271", "isotope": "Sn-119", "isotropic": -15129.0, "principal_values": [-15487.4, -14957.6, -14942.0]}, {"atom": "O102", "isotope": "O-17", "isotropic": -149.1, "principal_values": [-196.3, -125.6, -125.5]}, {"atom": "O261", "isotope": "O-17", "isotropic": -62.2, "principal_values": [-89.9, -48.5, -48.2]}, {"atom": "O70", "isotope": "O-17", "isotropic": -60.9, "principal_values": [-85.4, -48.8, -48.4]}], "localised_orbitals": [{"eV": 1.13, "spin": "up", "filling": 1.0, "share_on_the_near_atoms": 0.84, "largest_shares": {"Sn271": 0.37, "O102": 0.14, "O261": 0.08, "O70": 0.08}}, {"eV": 2.54, "spin": "down", "filling": 0.0, "share_on_the_near_atoms": 0.61, "largest_shares": {"Sn271": 0.25, "O102": 0.1, "O261": 0.05, "O70": 0.05}}], "included_correction_for_periodic_images_eV": -0.01, "near_atoms_angstrom": {"Sn271": [0.0, 0.0, 0.0], "O218": [1.67, 1.07, -0.07], "O261": [-0.71, 0.47, -1.87], "O70": [-1.12, 1.68, 0.58], "O102": [1.03, -1.69, 1.27], "O72": [1.14, -2.13, -1.63], "O104": [-3.06, -0.91, -0.15], "Ga2": [1.13, -3.08, 0.0], "O117": [0.88, 1.35, 2.9], "In36": [-1.32, 2.68, -1.49], "Zn53": [3.34, 0.21, 0.32], "In31": [0.2, 2.99, 1.57], "In29": [-2.64, -0.37, -2.32], "Zn43": [-3.15, 1.55, 0.6], "O245": [-3.13, 1.59, -1.4], "O206": [0.39, 3.72, -0.59], "O242": [1.51, 1.86, -2.93], "O90": [2.49, -4.27, 0.2], "O78": [3.62, 3.48, 0.03], "O130": [1.72, 4.22, 2.26], "Al149": [1.93, 4.06, 4.0], "In40": [3.36, 5.11, 1.32], "O246": [4.69, 3.9, 2.46], "Al169": [2.64, -4.1, 4.86], "O103": [5.15, -4.88, 0.67], "O105": [3.1, 5.26, 4.47], "Al153": [4.11, 5.05, 6.18]}}, "change of HSE06's formation energy in a cell of twice the area, eV": 0.09, "higher_forms_without_the_electronic_search": {"r²SCAN": [{"eV_higher": 0.12, "net_spin_moment_mu_B": 1, "new_bonds_angstrom": {"O70–Sn271": 2.12, "O102–Sn271": 2.28, "O218–Sn271": 2.0, "O261–Sn271": 2.06}}]}}, {"charge": "−1", "formation_energy_eV": {"HSE06": 2.59, "HISS": 3.4, "r²SCAN": 1.77}, "in_HSE06": {"net_spin_moment_mu_B": 0, "atoms": [{"atom": "Sn271", "bonds_angstrom": {"O218": 2.073, "O261": 2.102, "O70": 2.138}, "bond_angles_degrees": [81.7, 83.8, 94.5], "iao_charge": 1.09}, {"atom": "In38", "bonds_angstrom": {"O110": 2.121, "O104": 2.133, "O266": 2.204, "O241": 2.213, "O138": 2.355}, "iao_charge": 1.1, "iao_charge_in_the_clean_stack": 1.16}, {"atom": "O132", "bonds_angstrom": {"Zn41": 1.984, "In24": 2.149, "In10": 2.158}, "bond_angles_degrees": [96.8, 97.4, 100.1], "iao_charge": -0.97, "iao_charge_in_the_clean_stack": -0.91}, {"atom": "In40", "bonds_angstrom": {"O78": 2.08, "O130": 2.096, "O90": 2.128, "O246": 2.131, "O103": 2.162}, "iao_charge": 1.25, "iao_charge_in_the_clean_stack": 1.28}, {"atom": "O105", "bonds_angstrom": {"Al169": 1.744, "Al149": 1.747, "Al153": 1.955}, "bond_angles_degrees": [92.8, 122.3, 123.3], "iao_charge": -0.91, "iao_charge_in_the_clean_stack": -0.91}, {"atom": "Zn47", "bonds_angstrom": {"O246": 1.844, "O216": 1.937, "O226": 1.994}, "bond_angles_degrees": [96.6, 114.8, 148.6], "iao_charge": 1.53, "iao_charge_in_the_clean_stack": 1.53}, {"atom": "O240", "bonds_angstrom": {"Al164": 1.765, "Al153": 1.818, "Al172": 1.955}, "bond_angles_degrees": [96.4, 124.7, 125.8], "iao_charge": -0.92, "iao_charge_in_the_clean_stack": -0.94}, {"atom": "O97", "bonds_angstrom": {"Al165": 1.784, "Al170": 1.825, "In9": 2.182}, "bond_angles_degrees": [104.4, 114.5, 132.3], "iao_charge": -0.88, "iao_charge_in_the_clean_stack": -0.86}], "new_bonds_angstrom": {"Ga18–O129": 2.09, "In38–O138": 2.35, "O70–Sn271": 2.14, "O105–Al153": 1.96, "O218–Sn271": 2.07, "O261–Sn271": 2.1}, "broken_bonds_angstrom": {"In38–O132": 2.9, "In40–O105": 3.28, "Zn47–O240": 2.65, "O97–Al187": 2.47, "Al165–O222": 2.7}, "largest_move_of_a_host_atom_angstrom": {"within 5 Å": 0.79, "beyond": 1.04}, "localised_orbitals": [{"eV": 1.14, "spin": "both", "filling": 1.0, "share_on_the_near_atoms": 0.84, "largest_shares": {"Sn271": 0.36, "O102": 0.13, "O261": 0.07, "O70": 0.07}}], "included_correction_for_periodic_images_eV": 0.03, "near_atoms_angstrom": {"Sn271": [-0.18, 0.01, 0.03], "O218": [1.5, 1.23, 0.04], "O261": [-0.78, 0.57, -1.91], "O70": [-1.21, 1.81, 0.54], "O102": [1.44, -1.79, 1.4], "O72": [1.17, -2.18, -1.65], "Zn53": [3.14, 0.24, 0.35], "Ga2": [1.29, -3.02, 0.04], "O104": [-3.2, -0.75, -0.11], "In31": [0.29, 2.94, 1.48], "O117": [0.87, 1.34, 2.95], "In36": [-1.34, 2.73, -1.5], "In38": [-2.21, -2.64, -0.08], "In29": [-2.7, -0.31, -2.3], "Zn43": [-3.19, 1.59, 0.58], "O110": [-1.88, -2.28, -2.15], "O242": [1.52, 1.83, -2.91], "O206": [0.4, 3.8, -0.64], "O245": [-3.19, 1.67, -1.46], "O241": [-0.39, -3.88, 0.18], "O138": [-2.78, -2.43, 2.19], "O78": [3.63, 3.47, 0.01], "O90": [2.59, -4.32, 0.12], "O130": [1.77, 4.21, 2.25], "In10": [-5.26, -0.97, -0.49], "O266": [-2.97, -4.53, 0.75], "Zn41": [4.3, -3.71, -0.65], "O132": [-4.9, -3.0, -1.11], "Al149": [1.97, 4.02, 3.98], "In40": [3.41, 5.1, 1.29], "O216": [-3.44, 3.8, 3.83], "O246": [4.68, 3.85, 2.47], "In24": [-5.2, -2.81, -3.23], "Al169": [2.65, -4.17, 4.98], "O103": [5.24, -4.91, 0.7], "Al172": [3.07, 2.38, 6.25], "O105": [3.12, 5.2, 4.56], "Zn47": [-5.26, 4.47, 3.84], "O240": [4.8, 3.28, 6.0], "Al164": [-4.66, 2.67, 6.62], "Al153": [4.17, 4.97, 6.19], "O226": [-5.1, -5.45, 5.51], "In9": [-0.82, 3.33, -10.06], "Al170": [1.87, 3.83, -11.67], "O97": [0.16, 3.31, -12.01], "Al165": [-0.43, 3.71, 12.55]}}, "change of HSE06's formation energy in a cell of twice the area, eV": 0.29}], "agreement_of_the_functionals": {"formation_energies_of_one_sign": "3 of 3"}, "run_times": ["r²SCAN relaxation in our DFT code (270 atoms): 64 s on 16 vCPUs (AMD EPYC).", "search of the defect's forms with the learned potential PET-MAD, 2 runs (270 atoms): 274 to 377 s each on 16 vCPUs (AMD EPYC).", "r²SCAN single point with a search for lower states in our DFT code (270 atoms): 129 s on 16 vCPUs (AMD EPYC).", "r²SCAN rough single points on the proposed forms in our DFT code, 4 runs (270 atoms): 44 to 186 s each on 16 vCPUs (AMD EPYC 9755, Intel Xeon 6975P-C, Intel Xeon Platinum 8488C).", "r²SCAN relaxation in our DFT code, 16 runs (270 atoms): 13 to 29 s each on one H100.", "relaxations with a learned potential, and not DFT, 6 runs (270 atoms): 8 to 15 s each on one shared H100.", "r²SCAN single point with a search for lower states in our DFT code, 3 runs (270 atoms): 13 to 16 s each on one H100.", "HSE06 relaxation in our DFT code, 2 runs (270 to 540 atoms): 25 to 32 s each on one H200.", "HSE06 single point with a search for lower states in our DFT code (270 atoms): 598 s on 32 vCPUs (AMD EPYC).", "HSE06 relaxation in our DFT code, 7 runs (270 to 540 atoms): 20 to 98 s each on one H100.", "HSE06 single point with a search for lower states in our DFT code, 6 runs (270 atoms): 38 to 64 s each on one H100.", "HISS single point with a search for lower states in our DFT code, 3 runs (270 atoms): 52 to 66 s each on one H100.", "HISS single point with a search for lower states in our DFT code (270 atoms): 909 s on 32 vCPUs (Intel Xeon).", "TASK single point with a search for lower states in our DFT code, 3 runs (270 atoms): 14 to 15 s each on one H100.", "TASK single point with a search for lower states in our DFT code (270 atoms): 136 s on 16 vCPUs (AMD EPYC)."]}